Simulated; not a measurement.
{"formula": "ZrRh5Al4", "space_group": "P4/mmm", "property": "orbital make-up of the electronic states", "method": {"name": "r²SCAN, with Löwdin's projections of the states", "program": "our DFT code", "known_error": "In our tests on 61 crystals, our DFT code and VASP agreed within 0.05 eV on a centre and 1 point on a share nine times in ten, but another choice of orbitals often changes a share by 10 to 60% of itself, and typically moves a centre by 0.1 eV, or by 0.3 for an early metal's d and 0.7 for a metal's p."}, "notes": ["Our DFT code projects the states on free atoms' orbitals, made orthogonal by Löwdin's method, and our own script averages over energy, so counts and shares are approximate.", "A shell's centre is the mean energy of the middle 80% of its filled states, over all its element's atoms, and its marks are the means around their 10% and 90% points. Its count includes its share of the bonds, so a formally empty shell has one too.", "Energies are from the Fermi level, and states are counted down to −12 eV, or −17 for Zr 4d and Al 3p. A shell may have gaps between its marks, so its centre is a mean and needn't be a level. Weight in a distant band can pull a mark far out, and the centre too.", "Densities of states are of both spins, and are converged to about 5%, except beside narrow peaks and in dips. Those at the Fermi level are averaged over about 0.1 eV, so beside a steep edge they take in its tail.", "The rest of the states lies in shells that aren't named, such as most elements' outer s, or in no orbital, as between the atoms. Most metals' empty p shells aren't projected on, so their neighbours' counts and shares take in part of that weight."], "values": {"filled_shells": {"Zr 4d": {"electrons_per_atom": 2.9, "centre_eV": -2.43, "lower_mark_eV": -4.5, "upper_mark_eV": -0.4}, "Rh 4d": {"electrons_per_atom": 8.5, "centre_eV": -3.15, "lower_mark_eV": -5.4, "upper_mark_eV": -1.5}, "Al 3p": {"electrons_per_atom": 2.1, "centre_eV": -4.43, "lower_mark_eV": -7.8, "upper_mark_eV": -1.3}}, "states_at_the_fermi_level_per_eV_per_atom": 0.28, "mean_states_per_eV_per_atom_in_ranges_from_the_fermi_level": {"−1.5 to 0 eV": 0.4, "−0.3 to 0 eV": 0.25, "0 to 0.3 eV": 0.34, "0 to 1.5 eV": 0.43}, "shares_at_the_fermi_level_percent": {"Rh 4d": 41, "Zr 4d": 37, "Al 3p": 14, "the rest": 8}, "states_at_the_fermi_level_per_eV_per_atom_of_its_element": {"Zr 4d": 1.03, "Rh 4d": 0.23, "Al 3p": 0.094}}, "structure": {"cell": {"a": 2.968, "c": 15.953}, "sites": [["Zr", "1a", 0, 0, 0], ["Rh", "1d", 0.5, 0.5, 0.5], ["Rh", "2h", 0.5, 0.5, 0.1236], ["Rh", "2h", 0.5, 0.5, 0.3133], ["Al", "2g", 0, 0, 0.2145], ["Al", "2g", 0, 0, 0.4054]], "relaxed_in": "r²SCAN", "starting_structure": "a calculated one from the Alexandria database"}, "ground_state": {"method": "r²SCAN", "program": "our DFT code", "energy_above_hull_meV_per_atom": 23, "magnetic_order": "none"}, "notes_on_the_results": {"notes": ["Within 1.5 eV of the Fermi level the density of states, per eV and atom and averaged over about 0.1 eV, is highest (0.81) at the lower end of that range. Within 1.5 eV of the Fermi level it is lowest (0.23) at −0.10 eV."]}, "run_times": {"this_property": ["Our DFT code, r²SCAN single point with density of states (10 atoms, 432 k-points, 2,420-point k-mesh for the density of states): 13 s on 16 vCPUs (AMD EPYC)."]}}